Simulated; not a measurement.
{"formula": "MnCu4Zn3", "space_group": "R-3m", "property": "magnetocrystalline anisotropy and orbital moments", "method": {"name": "r²SCAN with spin–orbit coupling, in the projected form, by second variation, summed by tetrahedra", "program": "dft", "known_error": "On 20 ferromagnetic metals in our tests, given their measured structures and orders, it had the measured easy direction for 16 and the anisotropy constant within a factor of two for 10, but another order can reverse its sign. r²SCAN has no unique form for spins that can tilt. On 60 random magnets with small cells, in the DFT code but with smearing, older PAW data and coarser k-meshes, the spin–orbit part in its multicollinear form, which we trust less, differed from the projected form's by a median of 21%, and had the other sign for 6. In the projected form, second variation came within 10% of self-consistent runs for 56 of the 58 of those that had both."}, "notes": ["The anisotropy is for 0 K, and includes the dipolar energy. We haven't tested the orbital moments against measurements.", "An element's sites are numbered as they come in the structure.", "The remaining notes are on the crystal's structure and ground state.", "r²SCAN can give a metal moments that are too large, or that the real one lacks, and can choose the wrong order."], "structure": {"cell": {"a": 4.15, "c": 20.347}, "sites": [["Mn", "3a", 0, 0, 0], ["Cu", "6c", 0, 0, 0.1271], ["Cu", "6c", 0, 0, 0.3774], ["Zn", "3b", 0, 0, 0.5], ["Zn", "6c", 0, 0, 0.2523]], "relaxed_in": "r²SCAN", "starting_structure": "a calculated one from the Alexandria database"}, "values": {"anisotropy_constant_MJ_per_m3": -0.2, "anisotropy_energy_meV_per_magnetic_atom": -0.13, "easy_plane_at_right_angles_to": "c", "direction_is_clear_of_the_k_point_error": true, "orbital_moments_μB": {"spins along c": {"Mn": 0.01, "Cu1": 0.001, "Cu2": 0.005}, "spins along a": {"Mn": 0.011, "Cu1": 0.003, "Cu2": 0.004}}}, "ground_state": {"method": "r²SCAN", "program": "dft", "energy_above_hull_meV_per_atom": 22, "magnetic_order": "antiferromagnetic"}, "notes_on_the_results": {"notes": ["In the calculated order, spins are parallel out to 4.15 Å, and opposed in half of the Mn–Mn pairs at 7.19 Å and in half at 8.30 Å. The real crystal's pattern can be another.", "Spin–orbit coupling is added to the collinear state by second variation. In r²SCAN the spin moments within atomic spheres are Mn ±3.90, Cu2 ±0.05 μB.", "The spins lie in the plane at right angles to c. Along c they cost 0.127 meV per magnetic atom more, so K = −0.201 MJ/m³, to within about 0.001 from the k-points and how they are summed.", "In meV per magnetic atom, the energy along a less that along c is made of −0.024 from spin–orbit coupling in second variation with smearing, +0.000 from removing the smearing and −0.102 from the dipolar fields between the atoms (without a sample's shape). Half the change in each element's spin–orbit energy is Mn −0.002, Cu −0.021, Zn −0.001. That splits what two elements cause together equally between them, and would add up to the first part if second order were exact.", "Orbital moments are means over a site's atoms, projected on orthogonalised (Löwdin) atomic orbitals, in second variation, and positive where parallel to the atom's spin.", "The dipolar part is summed over the spin density of the run without spin–orbit coupling. It leaves out each atom's field on itself, taking an atom to be all the points that lie nearest to it.", "In its projected form, r²SCAN sees the spin density only along the direction that is being tested, so a tilt of the spins away from that direction has no exchange field.", "The finest k-mesh has 1,568 points. The directions' energies are summed on it by tetrahedra, which have no smearing but converge more slowly with the k-mesh. The density, the spin and orbital moments and the elements' shares have a Gaussian smearing of 0.1 eV. The PAW data and the cutoff, of 528 eV, are the defaults of the DFT code."]}, "run_times": {"this_property": ["r²SCAN single point (16 atoms, 196 k-points, spin-polarised): 42 s on 4 vCPUs (Intel Xeon).", "NumPy and SciPy, dipolar sum over the spin density: 13 s on 4 vCPUs (Intel Xeon).", "r²SCAN single point with force-theorem magnetic anisotropy, continued from the converged state, 2 runs (16 atoms, 196 k-points, spin-polarised): 3.2 min and 11 min (1,568-point k-mesh for the non-self-consistent bands) on 4 vCPUs (Intel Xeon).", "Together these used 61 vCPU-minutes."]}}